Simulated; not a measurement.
{"formula": "NpI3", "space_group": "Cmcm", "property": "surface energy and band edges", "of": {"face": "(0 1 0)", "termination": "I, with 2 I at 0.94 Å beneath it as cut"}, "method": {"name": "r²SCAN+rVV10 on a slab", "program": "dft", "known_error": "Magnets with a gap are untested, and on ten faces of other crystals ionisation energies were on average 0.8 eV too low in r²SCAN and 0.4 eV off in HSE06, and up to 1.7 and 1.1 too low."}, "notes": ["The slab was started in the crystal's magnetic order, and no other was tried at the face.", "Its f electrons can settle in other orbitals than the crystal's, which isn't checked directly. In our tests that moved a metal's surface energy by about 0.1 J/m², and made an oxide's far too high.", "Layers, chains or molecules can stay where the learned potential left them, with forces under the limit, so the outer atoms' moves are unsure.", "The moments are sizes, for each element's outermost atoms, however deep those lie. Each is within a sphere whose radius is about 0.4 of its atom's shortest bond, so a change in that bond at the face changes the value by that alone.", "The cut breaks no bond between nearest neighbours.", "The slab's atoms weren't shaken in DFT, so any distortion that orders the orbitals at the face may have been missed. In our tests with a U on six faces whose ions have a choice of orbitals, shaking lowered two surface energies, by 12 and 23%.", "The slab is bare and stoichiometric. A learned potential (PET-OMat) chose its cut and starting positions, from which r²SCAN+rVV10 relaxed it, with its middle held. A reconstruction may have been missed.", "The remaining notes are on the crystal's structure and ground state.", "A partly filled 5f shell has several states in r²SCAN, and a calculation can end in one that is up to 0.1 eV per atom above the lowest, with another gap and another ranking of the magnetic orders.", "The ground state's moments on neptunium are the spins alone, without the orbital moments that spin–orbit coupling brings. The real moments on neptunium, and their order, may be quite different, or they may vanish.", "r²SCAN puts the filled 5f levels of neptunium too high and the empty ones too low, so the real gap may be much wider than r²SCAN's, as it was by 1.5 to 2 eV in our tests of three dioxides.", "With spin–orbit coupling a gap in r²SCAN+rVV10 is usually too narrow, so it needn't be nearer the real one than the gap without.", "r²SCAN+rVV10 can choose the wrong magnetic order, or give one to a crystal that really has none."], "caution": "The crystal's structure or ground state is in some doubt; see the notes after the results.", "structure": {"cell": {"a": 4.316, "b": 14.059, "c": 9.961}, "sites": [["Np", "4c", 0, 0.2406, 0.25], ["I", "4c", 0, 0.5789, 0.25], ["I", "8f", 0, 0.146, 0.5659]], "relaxed_in": "r²SCAN+rVV10", "starting_structure": "a calculated one from the Materials Project", "slab": {"atoms": 48, "thickness_A": 21.1, "surface_cell": {"a": 4.32, "b": 19.92, "gamma": 90.0}}}, "values": {"surface_energy_J_per_m2": 0.13, "cleavage_energy_meV_per_A2": 15.7, "ionisation_energy_eV": 5.66, "electron_affinity_eV": 4.11, "gap_at_face_eV": 1.55, "tensile_surface_stress_averaged_over_directions_N_per_m": 0.0, "outer_atoms_move_out_from_slab_middle_A": {"I": 0.04}, "moment_within_spheres_of_topmost_atoms_μB": {"Np": 3.86}, "their_moment_within_spheres_in_the_crystal_μB": {"Np": 3.86}}, "ground_state": {"method": "r²SCAN+rVV10", "program": "dft", "energy_above_hull_meV_per_atom": 0, "magnetic_order": "antiferromagnetic"}, "notes_on_the_results": {"notes": ["A calculation of the band edges in HSE06 failed.", "The values leave out spin–orbit coupling, which takes the crystal's gap from 1.55 to 1.35 eV, and can move both band edges.", "The remaining notes are on the crystal's structure and ground state.", "In its magnetic order, a distortion strains the crystal by up to 0.2% and shifts atoms by up to 0.01 Å, which is averaged out in the structure that is given.", "The ground state's band edges weren't searched for again with spin–orbit coupling, so its gap with that may be too wide."]}, "run_times": {"this_property": ["The learned potential PET-OMat, first guess at the structure, which DFT may not use (16 atoms): 7 s on 4 vCPUs (Intel Xeon).", "The learned potential PET-OMat, screening and relaxations of candidate slabs, 3 runs (at most 96 atoms): from 30 s (1 face) to 3.7 min (13 faces) on 16 vCPUs, summing to 5.7 min.", "r²SCAN+rVV10 relaxation in a fixed cell, 6 runs (spin-polarised, cell with vacuum): from 6.4 min (16 atoms, 16 k-points, 4 steps) to 42 min (48 atoms, 4 k-points, 4 steps) on 16 vCPUs, summing to 2.0 h.", "r²SCAN+rVV10 single point, 11 runs (spin-polarised): from 95 s (16 atoms, 30 k-points) to 21 min (48 atoms, 10 k-points, cell with vacuum) on 16 vCPUs (Intel Xeon), summing to 1.9 h.", "r²SCAN+rVV10 single point (16 atoms, 9 k-points, spin-polarised, cell with vacuum): 14 min on 4 vCPUs (Intel Xeon).", "r²SCAN+rVV10 single point with band energies, 4 runs (spin-polarised): from 68 s (16 atoms, 15 k-points, bands at 1 k-point) to 40 min (48 atoms, 10 k-points, bands at 15 k-points, cell with vacuum) on 16 vCPUs (Intel Xeon), summing to 97 min.", "HSE06 single point with band energies (16 atoms, 15 k-points, bands at 3 k-points, spin-polarised): 24 min on 16 vCPUs (AMD EPYC).", "HSE06 single point with band energies (16 atoms, 15 k-points, bands at 3 k-points, spin-polarised): 8.7 min on 32 vCPUs (AMD EPYC).", "PBEsol+U single point, 2 runs (16 atoms, 12 k-points, spin-polarised): 22 to 88 s each on 4 vCPUs (AMD EPYC).", "PBEsol+U single point (16 atoms, 12 k-points, spin-polarised): 73 s on 16 vCPUs (AMD EPYC).", "PBEsol+U search for the lowest filling of the orbitals (16 atoms, 12 k-points, spin-polarised, light settings): 11 min on 4 vCPUs (AMD EPYC).", "HSE06 single point, with its SCF unconverged, 3 runs (spin-polarised, cell with vacuum): from 6.9 min (16 atoms, 9 k-points) to 27 min (32 atoms, 3 k-points) on 16 vCPUs, summing to 43 min.", "HSE06 single point, with its SCF unconverged (32 atoms, 3 k-points, spin-polarised, cell with vacuum): 11 min on 32 vCPUs (Intel Xeon).", "HSE06 single point (16 atoms, 9 k-points, spin-polarised, cell with vacuum): 51 min on 16 vCPUs (AMD EPYC).", "HSE06 single point (32 atoms, 3 k-points, spin-polarised, cell with vacuum): 3.3 h on 32 vCPUs (Intel Xeon).", "r²SCAN+rVV10 relaxation in a fixed cell, with its SCF unconverged (32 atoms, 4 k-points, spin-polarised, cell with vacuum): 23 min on 16 vCPUs (Intel Xeon).", "r²SCAN+rVV10 relaxation in a fixed cell, unfinished (32 atoms, 4 k-points, spin-polarised, cell with vacuum): 6.0 h on 16 vCPUs (Intel Xeon).", "Together these used 344 vCPU-hours.", "These runs were for 4 cuts of its faces together."]}}